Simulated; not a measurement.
{"material": "amorphous Be₁O₀.₆₁N₀.₂₆ on monolayer WSe₂", "family": "amorphous insulators on monolayer channels", "design": {"channel": "WSe2", "host": "Be", "guest": null, "share": 0.1, "nitrogen": 0.3}, "what": "one periodic stack of amorphous Be₁O₀.₆₁N₀.₂₆ and monolayer WSe₂, with two interfaces", "formula": "Be103W12H8N28O65Se24", "method": "A stack is periodic, with one perfect trigonal prismatic sheet of 12 formula units between the two faces of a film of the insulator. The film was melted and quenched alone by the learned potential PET-MAD, with every mass set to 25 u, and four hydrogens on each face, which extra anions balance (two H₂O in an oxide). Restraints kept it within 21 Å, the anions apart, and each hydrogen on an anion near its face. That potential, with D3's dispersion, laid the sheet on the film and set the stack's height. Then r²SCAN+rVV10 relaxed its atoms for up to about eight steps at Γ, and r²SCAN at one other k-point lined up the sheet and the film's middle by the potentials at their atoms. The insulator's edges are medians over 6 cells of the glass alone, which PET-MAD quenched and r²SCAN relaxed. They are from PBE0 with 1/ε∞ of exact exchange, in one snapshot of PET-MAD's zero-point and 300 K vibrations. The sheet is cut from the 2H crystal, as r²SCAN+rVV10 relaxes that. Its edges are the free sheet's in HSE06, each moved as spin–orbit coupling moves r²SCAN's. The code is our DFT code, but for the crystal, the spin–orbit shifts and the glass's ε∞, which are VASP's.", "check_against_measurements": {"summary": "This method failed its check, against 20 barriers for holes by photoemission on MoS₂ and WS₂ of one or more layers. A change of insulator was 1.31 eV off (root mean square), where 0.5 was allowed and predicting no change gives 1.28. The values were 1.0 eV off, and the worst, one each of TiO₂ and ZnO, 2.5 eV. Three changes of channel on silica were 0.95 eV off, against 0.57. Six conduction edges by internal photoemission were from 0.4 eV too low to 1.4 eV too high. These figures are from before hydrogen was tethered to the anions in the melt. The channel's gap, which the barrier for electrons subtracts, is unchecked, as are the density, the permittivity and the bonds.", "properties": {}}, "caveats": ["The barriers rest on the dipoles of the film's faces, which the potential and the assumed amount of hydrogen set, and the standard errors leave that out. The potential feels no long-range field, and nothing keeps a film unpolarised. So a stack's barriers are for the film's middle, between faces whose own can differ by 2 eV. An insulator that is grown on a sheet may meet it quite differently, and its screening of the sheet's gap isn't included.", "A stack has a gap if r²SCAN gives it over 0.3 eV at its one k-point. The others are averaged in, and the mean is unsound if they are the majority.", "By our own rule, a cell is partly crystallised if its cations' strongest Bragg peak is over half a perfect crystal's. Glassy ones have 0.15 to 0.4 of it, and some lie between.", "The hybrid's gaps of these glasses can miss those of real films by about 2 eV either way. Silica's is 9.9 eV against a measured 8.9 (Afanas'ev and Stesmans, 2000).", "The quick quench leaves defects in some films, such as molecules of water, or silicon with under four anions."], "this_stack": {"electron_barrier_ev": 3.049, "hole_barrier_ev": 1.773, "r2scan_gap_at_one_k_point_ev": 1.668}, "mean_of_all_stacks": {"electron_barrier_ev": 3.007, "hole_barrier_ev": 1.815, "percent_with_a_gap": 100.0}, "partly_crystallised": false, "strongest_bragg_peak_of_the_cations": 0.133, "closest_pair_across_without_hydrogen": {"atoms": "Se–O", "angstrom": 3.05}, "hydrogens_on_no_anion": 0, "oxygens_with_two_or_more_hydrogens": 1, "quench_ps": 15.0, "structure_from_learned_potential": {"lattice_angstrom": [[11.424, 0.0, 0.0], [-5.712, 9.894, 0.0], [0.0, 0.0, 24.221]], "sites_fractional": [["W", 0.1677, 0.6538, 0.0711], ["Se", 0.8336, 0.319, 0.0021], ["Se", 0.8348, 0.3192, 0.1401], ["W", 0.3346, 0.9858, 0.0714], ["Se", 0.001, 0.6521, 0.0022], ["Se", 0.0014, 0.6529, 0.1401], ["W", 0.1684, 0.1523, 0.0709], ["Se", 0.8339, 0.8178, 0.0029], ["Se", 0.8374, 0.8212, 0.141], ["W", 0.334, 0.4831, 0.0725], ["Se", 0.0008, 0.1514, 0.002], ["Se", 0.9999, 0.1514, 0.138], ["W", 0.5016, 0.8216, 0.0728], ["Se", 0.17, 0.4863, 0.003], ["Se", 0.165, 0.485, 0.1385], ["W", 0.5015, 0.3189, 0.0722], ["Se", 0.1683, 0.9855, 0.0021], ["Se", 0.1673, 0.9854, 0.1394], ["W", 0.6721, 0.6524, 0.0734], ["Se", 0.3357, 0.3194, 0.0029], ["Se", 0.3334, 0.3168, 0.1409], ["W", 0.8333, 0.9846, 0.0712], ["Se", 0.5049, 0.6527, 0.0075], ["Se", 0.5019, 0.6527, 0.1407], ["W", 0.6678, 0.1526, 0.0716], ["Se", 0.336, 0.8195, 0.0028], ["Se", 0.3327, 0.819, 0.1404], ["W", 0.8348, 0.4859, 0.0716], ["Se", 0.5013, 0.153, 0.0029], ["Se", 0.5008, 0.1515, 0.1407], ["W", 0.0011, 0.8187, 0.0711], ["Se", 0.6679, 0.4861, 0.0034], ["Se", 0.669, 0.4841, 0.1416], ["W", 0.9995, 0.3182, 0.0704], ["Se", 0.6666, 0.9852, 0.0029], ["Se", 0.6689, 0.9874, 0.1408], ["O", 0.7681, 0.0288, 0.751], ["Be", 0.9469, 0.6969, 0.7085], ["Be", 0.1708, 0.9525, 0.5578], ["O", 0.6897, 0.1031, 0.5291], ["Be", 0.5069, 0.537, 0.5461], ["O", 0.2675, 0.7058, 0.3081], ["N", 0.6151, 0.847, 0.8143], ["O", 0.1781, 0.2642, 0.3469], ["O", 0.7772, 0.5665, 0.5924], ["Be", 0.6129, 0.0537, 0.4042], ["Be", 0.5551, 0.9587, 0.5132], ["O", 0.5306, 0.8014, 0.33], ["O", 0.3625, 0.5401, 0.3545], ["O", 0.0336, 0.5549, 0.5164], ["Be", 0.4909, 0.676, 0.3688], ["O", 0.7378, 0.7593, 0.7401], ["Be", 0.0501, 0.0611, 0.8339], ["O", 0.1661, 0.4649, 0.6072], ["O", 0.7167, 0.9964, 0.3987], ["Be", 0.9016, 0.9373, 0.528], ["Be", 0.2507, 0.8164, 0.2755], ["Be", 0.7703, 0.6801, 0.5578], ["Be", 0.3776, 0.2158, 0.2772], ["N", 0.4657, 0.5775, 0.7679], ["O", 0.245, 0.2571, 0.568], ["N", 0.7928, 0.0305, 0.294], ["Be", 0.294, 0.6185, 0.5975], ["O", 0.0003, 0.1966, 0.4375], ["O", 0.3401, 0.714, 0.8061], ["Be", 0.8785, 0.5699, 0.64], ["Be", 0.4435, 0.5106, 0.6389], ["Be", 0.585, 0.8649, 0.4235], ["Be", 0.4498, 0.9879, 0.7184], ["Be", 0.671, 0.5097, 0.3976], ["Be", 0.7975, 0.3145, 0.6564], ["Be", 0.5753, 0.7822, 0.5977], ["N", 0.2901, 0.8742, 0.7305], ["Be", 0.7797, 0.4247, 0.5786], ["Be", 0.0314, 0.3536, 0.4348], ["N", 0.7514, 0.4165, 0.8214], ["O", 0.9105, 0.4489, 0.6171], ["O", 0.0979, 0.2095, 0.8507], ["Be", 0.1423, 0.7551, 0.6158], ["O", 0.4155, 0.5438, 0.4954], ["Be", 0.9898, 0.1948, 0.5035], ["Be", 0.8985, 0.8427, 0.7663], ["N", 0.9204, 0.2838, 0.8109], ["Be", 0.6763, 0.2175, 0.4969], ["Be", 0.0622, 0.0518, 0.6709], ["N", 0.5936, 0.7268, 0.4233], ["Be", 0.5507, 0.5863, 0.4587], ["N", 0.0247, 0.7732, 0.3652], ["N", 0.5005, 0.9318, 0.4468], ["Be", 0.1929, 0.6306, 0.8424], ["Be", 0.5259, 0.1875, 0.653], ["Be", 0.9718, 0.4422, 0.312], ["O", 0.2593, 0.6061, 0.7108], ["O", 0.6656, 0.3306, 0.6315], ["O", 0.3925, 0.1653, 0.6218], ["Be", 0.7037, 0.6167, 0.7056], ["Be", 0.471, 0.7541, 0.8412], ["Be", 0.3018, 0.5123, 0.8797], ["O", 0.6729, 0.424, 0.35], ["O", 0.2965, 0.9344, 0.3902], ["Be", 0.2563, 0.0782, 0.6499], ["Be", 0.4199, 0.9295, 0.6169], ["O", 0.2717, 0.2916, 0.4556], ["O", 0.1051, 0.4471, 0.3198], ["Be", 0.2841, 0.4364, 0.4681], ["Be", 0.281, 0.0611, 0.395], ["Be", 0.1018, 0.121, 0.5849], ["O", 0.8632, 0.9018, 0.3773], ["O", 0.8101, 0.9129, 0.4789], ["Be", 0.2038, 0.3355, 0.6168], ["O", 0.5537, 0.0551, 0.769], ["Be", 0.1907, 0.4615, 0.6805], ["Be", 0.2776, 0.7453, 0.6909], ["N", 0.7499, 0.3759, 0.5166], ["Be", 0.6558, 0.95, 0.3331], ["Be", 0.9635, 0.3787, 0.7465], ["Be", 0.6669, 0.7903, 0.4935], ["O", 0.0155, 0.98, 0.2992], ["Be", 0.8142, 0.4499, 0.7511], ["Be", 0.6027, 0.7193, 0.7762], ["N", 0.0168, 0.7993, 0.7593], ["Be", 0.3512, 0.6207, 0.7588], ["O", 0.9299, 0.5495, 0.2966], ["O", 0.0127, 0.8001, 0.4731], ["N", 0.5159, 0.4035, 0.5619], ["Be", 0.4106, 0.3182, 0.4294], ["Be", 0.1146, 0.8616, 0.8196], ["N", 0.859, 0.8317, 0.5801], ["Be", 0.2932, 0.798, 0.556], ["Be", 0.7765, 0.9447, 0.8062], ["O", 0.0157, 0.0879, 0.531], ["O", 0.3546, 0.4176, 0.8673], ["Be", 0.7919, 0.4298, 0.3181], ["N", 0.2441, 0.0494, 0.5079], ["O", 0.5378, 0.4545, 0.4312], ["Be", 0.417, 0.8165, 0.3043], ["O", 0.0081, 0.7276, 0.6464], ["Be", 0.6177, 0.9691, 0.779], ["O", 0.2933, 0.6704, 0.5309], ["Be", 0.3881, 0.2767, 0.5867], ["O", 0.0744, 0.2288, 0.2601], ["Be", 0.275, 0.8043, 0.7897], ["Be", 0.3891, 0.0636, 0.5223], ["Be", 0.2546, 0.5651, 0.3176], ["Be", 0.0947, 0.313, 0.3123], ["N", 0.3045, 0.3949, 0.6734], ["O", 0.1614, 0.4837, 0.8587], ["N", 0.1325, 0.0418, 0.4061], ["O", 0.9104, 0.9474, 0.8115], ["O", 0.0625, 0.1848, 0.6366], ["Be", 0.3315, 0.3962, 0.3362], ["O", 0.6534, 0.6505, 0.5172], ["Be", 0.6309, 0.399, 0.6905], ["Be", 0.9337, 0.7272, 0.4182], ["Be", 0.1748, 0.9235, 0.7297], ["Be", 0.1778, 0.5952, 0.4826], ["O", 0.1511, 0.803, 0.5548], ["Be", 0.8021, 0.3029, 0.393], ["Be", 0.5289, 0.3126, 0.3322], ["Be", 0.7688, 0.9165, 0.7077], ["Be", 0.595, 0.3479, 0.5225], ["Be", 0.8204, 0.1888, 0.7644], ["O", 0.5131, 0.1933, 0.4988], ["O", 0.1982, 0.733, 0.4478], ["O", 0.4233, 0.2043, 0.3986], ["N", 0.1993, 0.083, 0.7118], ["O", 0.0413, 0.352, 0.7004], ["O", 0.6659, 0.2049, 0.4257], ["Be", 0.5253, 0.1896, 0.4348], ["N", 0.5298, 0.0353, 0.6585], ["O", 0.4027, 0.9256, 0.2705], ["N", 0.8061, 0.5541, 0.7056], ["O", 0.7801, 0.6508, 0.4139], ["O", 0.2357, 0.1085, 0.2651], ["O", 0.1698, 0.4623, 0.4569], ["Be", 0.8442, 0.9986, 0.4237], ["Be", 0.8964, 0.4401, 0.4884], ["O", 0.4187, 0.9521, 0.5509], ["O", 0.9578, 0.2892, 0.541], ["O", 0.3097, 0.5177, 0.2544], ["Be", 0.2693, 0.2628, 0.7145], ["N", 0.1489, 0.7443, 0.8344], ["N", 0.7904, 0.2945, 0.7257], ["Be", 0.4415, 0.4685, 0.7177], ["O", 0.9192, 0.3895, 0.432], ["Be", 0.7477, 0.7648, 0.405], ["Be", 0.2493, 0.2863, 0.8374], ["Be", 0.9689, 0.2369, 0.6578], ["N", 0.12, 0.9935, 0.6132], ["Be", 0.88, 0.9672, 0.3181], ["N", 0.3239, 0.296, 0.7779], ["O", 0.9065, 0.9493, 0.6819], ["Be", 0.159, 0.7981, 0.3942], ["Be", 0.122, 0.9601, 0.4623], ["Be", 0.0542, 0.3203, 0.8427], ["Be", 0.8853, 0.3983, 0.8224], ["Be", 0.1296, 0.1419, 0.2918], ["Be", 0.9863, 0.8469, 0.6152], ["O", 0.4218, 0.3514, 0.3093], ["Be", 0.0234, 0.9213, 0.3652], ["N", 0.5709, 0.5068, 0.6731], ["Be", 0.256, 0.1333, 0.7754], ["Be", 0.0346, 0.6699, 0.789], ["Be", 0.2367, 0.1887, 0.5078], ["Be", 0.6276, 0.2014, 0.7399], ["N", 0.2891, 0.7673, 0.6256], ["O", 0.9751, 0.5188, 0.7754], ["O", 0.1206, 0.819, 0.2645], ["N", 0.8294, 0.3088, 0.327], ["Be", 0.025, 0.4411, 0.5729], ["Be", 0.6209, 0.4666, 0.6119], ["Be", 0.8144, 0.1893, 0.5642], ["Be", 0.3469, 0.8673, 0.4331], ["N", 0.4547, 0.6261, 0.5976], ["N", 0.1763, 0.0242, 0.828], ["O", 0.4129, 0.6651, 0.8936], ["O", 0.6036, 0.0608, 0.3343], ["Be", 0.1361, 0.1867, 0.4091], ["Be", 0.4947, 0.0636, 0.2965], ["O", 0.4979, 0.1963, 0.2892], ["Be", 0.8202, 0.8992, 0.6271], ["Be", 0.6705, 0.0413, 0.645], ["Be", 0.1274, 0.9562, 0.2698], ["Be", 0.4301, 0.6711, 0.5309], ["Be", 0.41, 0.4451, 0.8065], ["O", 0.5715, 0.8262, 0.5348], ["Be", 0.0125, 0.7038, 0.3071], ["O", 0.8132, 0.1788, 0.6318], ["O", 0.6835, 0.899, 0.6432], ["Be", 0.7585, 0.155, 0.3131], ["Be", 0.0815, 0.7202, 0.4988], ["O", 0.5396, 0.255, 0.7165], ["H", 0.7837, 0.018, 0.2523], ["H", 0.4042, 0.5604, 0.245], ["H", 0.2594, 0.5042, 0.2203], ["H", 0.0055, 0.1952, 0.2324], ["H", 0.2387, 0.055, 0.8615], ["H", 0.7554, 0.4961, 0.8417], ["H", 0.6596, 0.336, 0.8301], ["H", 0.4752, 0.6717, 0.9222]]}, "structure_after_r2scan": {"lattice_angstrom": [[11.424, 0.0, 0.0], [-5.712, 9.894, 0.0], [0.0, 0.0, 24.221]], "sites_fractional": [["W", 0.182, 0.5982, 0.0691], ["Se", 0.848, 0.2632, 0.9999], ["Se", 0.8499, 0.2628, 0.1385], ["W", 0.3495, 0.931, 0.0703], ["Se", 0.0153, 0.597, 0.0002], ["Se", 0.0162, 0.5972, 0.139], ["W", 0.1825, 0.0972, 0.0691], ["Se", 0.8493, 0.7625, 0.0007], ["Se", 0.8508, 0.7646, 0.1393], ["W", 0.3491, 0.4288, 0.0694], ["Se", 0.0149, 0.0947, 0.9996], ["Se", 0.0151, 0.096, 0.1378], ["W", 0.5146, 0.7636, 0.0701], ["Se", 0.1832, 0.4306, 0.0003], ["Se", 0.1795, 0.4286, 0.1362], ["W", 0.516, 0.2636, 0.0698], ["Se", 0.183, 0.9301, 0.0006], ["Se", 0.1825, 0.9317, 0.1383], ["W", 0.6849, 0.5967, 0.0706], ["Se", 0.3497, 0.2632, 0.0002], ["Se", 0.3488, 0.2631, 0.1386], ["W", 0.8488, 0.9292, 0.0693], ["Se", 0.5187, 0.5967, 0.0027], ["Se", 0.5158, 0.5962, 0.1387], ["W", 0.6823, 0.0971, 0.0695], ["Se", 0.3489, 0.7658, 0.0013], ["Se", 0.3477, 0.7631, 0.1392], ["W", 0.8499, 0.43, 0.0697], ["Se", 0.5154, 0.097, 0.0008], ["Se", 0.5165, 0.0975, 0.1391], ["W", 0.0161, 0.7635, 0.0697], ["Se", 0.6831, 0.4302, 0.001], ["Se", 0.6835, 0.4291, 0.1393], ["W", 0.0139, 0.2612, 0.0683], ["Se", 0.6812, 0.9293, 0.0006], ["Se", 0.6825, 0.9303, 0.1384], ["O", 0.7677, 0.0404, 0.752], ["Be", 0.9461, 0.7082, 0.71], ["Be", 0.1697, 0.9651, 0.5578], ["O", 0.6883, 0.1153, 0.529], ["Be", 0.5047, 0.5484, 0.5459], ["O", 0.2629, 0.7148, 0.3104], ["N", 0.6153, 0.8585, 0.8155], ["O", 0.1732, 0.273, 0.3446], ["O", 0.7756, 0.5785, 0.5928], ["Be", 0.6103, 0.0656, 0.4039], ["Be", 0.5525, 0.9706, 0.5137], ["O", 0.5293, 0.8111, 0.3282], ["O", 0.3585, 0.5536, 0.3544], ["O", 0.0314, 0.5682, 0.5157], ["Be", 0.4903, 0.6883, 0.3682], ["O", 0.7382, 0.7713, 0.7414], ["Be", 0.0495, 0.0717, 0.8357], ["O", 0.1651, 0.4772, 0.6074], ["O", 0.714, 0.0085, 0.398], ["Be", 0.8978, 0.9487, 0.5278], ["Be", 0.2464, 0.8257, 0.2768], ["Be", 0.7677, 0.691, 0.5577], ["Be", 0.3722, 0.2243, 0.2772], ["N", 0.4653, 0.5885, 0.7696], ["O", 0.2429, 0.2693, 0.5673], ["N", 0.7868, 0.0387, 0.2915], ["Be", 0.2925, 0.63, 0.5977], ["O", 0.9961, 0.2075, 0.4369], ["O", 0.3408, 0.7249, 0.8087], ["Be", 0.876, 0.5824, 0.6406], ["Be", 0.4433, 0.5228, 0.6389], ["Be", 0.5827, 0.8778, 0.4243], ["Be", 0.4487, 0.9997, 0.7197], ["Be", 0.6683, 0.5205, 0.3969], ["Be", 0.7954, 0.3271, 0.657], ["Be", 0.5737, 0.7943, 0.5979], ["N", 0.2894, 0.8849, 0.7324], ["Be", 0.7799, 0.4385, 0.5783], ["Be", 0.0284, 0.3656, 0.4347], ["N", 0.7554, 0.4334, 0.823], ["O", 0.9092, 0.4617, 0.6173], ["O", 0.0971, 0.2199, 0.8536], ["Be", 0.1399, 0.767, 0.6161], ["O", 0.4128, 0.5553, 0.4951], ["Be", 0.9866, 0.2059, 0.5032], ["Be", 0.8975, 0.8522, 0.7688], ["N", 0.9203, 0.2959, 0.8123], ["Be", 0.6746, 0.2296, 0.4966], ["Be", 0.0606, 0.0631, 0.6707], ["N", 0.5902, 0.7393, 0.4235], ["Be", 0.5475, 0.5975, 0.4585], ["N", 0.0214, 0.7842, 0.365], ["N", 0.4981, 0.9452, 0.4468], ["Be", 0.1932, 0.641, 0.8438], ["Be", 0.5241, 0.2003, 0.6539], ["Be", 0.9681, 0.4528, 0.3122], ["O", 0.2592, 0.6181, 0.7123], ["O", 0.6637, 0.3437, 0.6322], ["O", 0.3904, 0.1779, 0.6228], ["Be", 0.7027, 0.6288, 0.7068], ["Be", 0.4722, 0.7641, 0.8429], ["Be", 0.303, 0.5211, 0.8819], ["O", 0.6695, 0.4314, 0.35], ["O", 0.2943, 0.9452, 0.3881], ["Be", 0.2541, 0.0899, 0.6505], ["Be", 0.418, 0.9433, 0.6175], ["O", 0.2694, 0.3038, 0.4541], ["O", 0.1006, 0.4569, 0.3242], ["Be", 0.2819, 0.4481, 0.4674], ["Be", 0.2796, 0.0722, 0.3944], ["Be", 0.0997, 0.1332, 0.5845], ["O", 0.8608, 0.9143, 0.3765], ["O", 0.8075, 0.9232, 0.478], ["Be", 0.2027, 0.3478, 0.6168], ["O", 0.5539, 0.0672, 0.77], ["Be", 0.1904, 0.4735, 0.6813], ["Be", 0.2764, 0.7572, 0.692], ["N", 0.7483, 0.3883, 0.5165], ["Be", 0.6523, 0.9598, 0.3334], ["Be", 0.9632, 0.3895, 0.747], ["Be", 0.6641, 0.8015, 0.4936], ["O", 0.0109, 0.9907, 0.2981], ["Be", 0.8147, 0.4618, 0.7517], ["Be", 0.6032, 0.7308, 0.7774], ["N", 0.0161, 0.8098, 0.7611], ["Be", 0.3512, 0.6328, 0.7605], ["O", 0.9265, 0.5596, 0.2965], ["O", 0.0109, 0.8122, 0.4727], ["N", 0.5136, 0.4151, 0.5623], ["Be", 0.4071, 0.3317, 0.4261], ["Be", 0.1145, 0.8724, 0.8212], ["N", 0.856, 0.8432, 0.5802], ["Be", 0.2916, 0.8105, 0.5564], ["Be", 0.7767, 0.9573, 0.8077], ["O", 0.0118, 0.0989, 0.5311], ["O", 0.3547, 0.4258, 0.8693], ["Be", 0.788, 0.4387, 0.3176], ["N", 0.2434, 0.0617, 0.5074], ["O", 0.5351, 0.4671, 0.4301], ["Be", 0.4138, 0.8208, 0.3018], ["O", 0.0063, 0.7403, 0.6474], ["Be", 0.6172, 0.9809, 0.7802], ["O", 0.2917, 0.6832, 0.5311], ["Be", 0.3852, 0.288, 0.5871], ["O", 0.0528, 0.2351, 0.2599], ["Be", 0.2753, 0.8151, 0.7916], ["Be", 0.388, 0.0755, 0.522], ["Be", 0.2426, 0.5793, 0.3313], ["Be", 0.084, 0.3199, 0.3148], ["N", 0.3039, 0.4065, 0.6734], ["O", 0.1633, 0.4953, 0.8609], ["N", 0.1311, 0.0536, 0.4051], ["O", 0.9096, 0.9578, 0.8134], ["O", 0.0614, 0.197, 0.6367], ["Be", 0.3273, 0.414, 0.3257], ["O", 0.6511, 0.6622, 0.5171], ["Be", 0.63, 0.4111, 0.6915], ["Be", 0.9302, 0.7379, 0.4181], ["Be", 0.1737, 0.9349, 0.7311], ["Be", 0.1756, 0.6077, 0.4826], ["O", 0.1492, 0.8153, 0.5551], ["Be", 0.7989, 0.3138, 0.3924], ["Be", 0.5233, 0.3167, 0.3333], ["Be", 0.7699, 0.9301, 0.7086], ["Be", 0.5931, 0.36, 0.523], ["Be", 0.8195, 0.201, 0.7658], ["O", 0.5121, 0.205, 0.4986], ["O", 0.1973, 0.7453, 0.4469], ["O", 0.4222, 0.2161, 0.3976], ["N", 0.1958, 0.0934, 0.7125], ["O", 0.0405, 0.3641, 0.7006], ["O", 0.6641, 0.2165, 0.425], ["Be", 0.5241, 0.2029, 0.4347], ["N", 0.5287, 0.0484, 0.6596], ["O", 0.3988, 0.9294, 0.2682], ["N", 0.8052, 0.5657, 0.7064], ["O", 0.7765, 0.663, 0.4129], ["O", 0.2286, 0.1228, 0.2616], ["O", 0.1677, 0.4751, 0.4563], ["Be", 0.843, 0.0127, 0.4234], ["Be", 0.8944, 0.4532, 0.4878], ["O", 0.4165, 0.9643, 0.5515], ["O", 0.9562, 0.3017, 0.5407], ["O", 0.2991, 0.4606, 0.2551], ["Be", 0.2667, 0.2752, 0.7154], ["N", 0.1485, 0.7541, 0.8362], ["N", 0.7901, 0.3065, 0.7266], ["Be", 0.4409, 0.4814, 0.7179], ["O", 0.9165, 0.4019, 0.431], ["Be", 0.7456, 0.7786, 0.4055], ["Be", 0.2483, 0.2956, 0.8393], ["Be", 0.9677, 0.2489, 0.6579], ["N", 0.1181, 0.0053, 0.6132], ["Be", 0.8743, 0.9746, 0.317], ["N", 0.3187, 0.3066, 0.779], ["O", 0.9054, 0.9621, 0.6818], ["Be", 0.1563, 0.8097, 0.3937], ["Be", 0.1204, 0.9726, 0.462], ["Be", 0.0535, 0.3304, 0.8445], ["Be", 0.8878, 0.4127, 0.8232], ["Be", 0.1219, 0.1536, 0.2908], ["Be", 0.9838, 0.8588, 0.6153], ["O", 0.4214, 0.3604, 0.3095], ["Be", 0.0202, 0.9323, 0.3652], ["N", 0.5706, 0.5191, 0.6739], ["Be", 0.2518, 0.1444, 0.776], ["Be", 0.035, 0.6806, 0.7902], ["Be", 0.2375, 0.2025, 0.5069], ["Be", 0.6273, 0.2133, 0.7405], ["N", 0.287, 0.7795, 0.6263], ["O", 0.9762, 0.5304, 0.7754], ["O", 0.1179, 0.8304, 0.2644], ["N", 0.8263, 0.3174, 0.3258], ["Be", 0.024, 0.4527, 0.5735], ["Be", 0.6194, 0.4761, 0.6125], ["Be", 0.8128, 0.2026, 0.5643], ["Be", 0.3445, 0.879, 0.4317], ["N", 0.4526, 0.6374, 0.5975], ["N", 0.1756, 0.0352, 0.8293], ["O", 0.4215, 0.6722, 0.8952], ["O", 0.5979, 0.0692, 0.3337], ["Be", 0.1359, 0.1989, 0.4078], ["Be", 0.4874, 0.0676, 0.2957], ["O", 0.489, 0.1994, 0.2889], ["Be", 0.8182, 0.9116, 0.6274], ["Be", 0.669, 0.0538, 0.6457], ["Be", 0.1239, 0.9685, 0.2692], ["Be", 0.4278, 0.6829, 0.5306], ["Be", 0.4067, 0.4545, 0.8075], ["O", 0.5695, 0.8383, 0.5348], ["Be", 0.0083, 0.7147, 0.307], ["O", 0.8121, 0.1915, 0.6319], ["O", 0.6812, 0.9111, 0.6437], ["Be", 0.7505, 0.1637, 0.3115], ["Be", 0.0795, 0.7332, 0.4989], ["O", 0.5395, 0.2675, 0.7178], ["H", 0.7602, 0.0104, 0.2514], ["H", 0.3803, 0.4814, 0.235], ["H", 0.2223, 0.3954, 0.2334], ["H", 0.9567, 0.1771, 0.2529], ["H", 0.2403, 0.0689, 0.8622], ["H", 0.7637, 0.5176, 0.841], ["H", 0.6631, 0.3563, 0.8339], ["H", 0.4914, 0.6702, 0.9169]]}, "definitions": "The barrier for holes is the channel's valence edge less the insulator's, and that for electrons is the insulator's conduction edge less the channel's. By our own rule, the glass's valence edge passes over one filled level for every 20 anions, which in oxides usually puts it 0.2 to 0.7 eV under the highest, and with nitrogen can put it further. Its conduction edge passes over up to as many empty levels that are spread over fewer than ten atoms.", "run_times": ["r²SCAN and HSE06 on the channel in our DFT code, 2 runs (3 to 12 atoms): 24 to 45 s each on 16 vCPUs (AMD EPYC, Intel Xeon).", "melt, quench and vibrations of the glass with PET-MAD, 6 runs (161 atoms): 1,662 to 3,516 s each on 4 vCPUs (AMD EPYC, Intel Xeon).", "r²SCAN relaxation of the glass in our DFT code, 6 runs (161 atoms): 75 to 212 s each on 16 vCPUs (AMD EPYC).", "levels of the glass in our DFT code, once with HSE06 and twice with dielectric-dependent PBE0, 6 runs (161 atoms): 147 to 275 s each on 16 vCPUs (AMD EPYC).", "melt and quench of the film with PET-MAD, 16 runs (204 atoms): 2,471 to 4,709 s each on 4 vCPUs (AMD EPYC, Intel Xeon).", "relaxation of the sheet on the film with PET-MAD and D3, 16 runs (240 atoms): 630 to 1,949 s each on 4 vCPUs (AMD EPYC, Intel Xeon).", "r²SCAN+rVV10 relaxation of the stack in our DFT code, 16 runs (240 atoms): 73 to 220 s each on 16 vCPUs (AMD EPYC, Intel Xeon)."]}